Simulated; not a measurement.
{"formula": "Al4SnSe7", "space_group": "Pc", "property": "point defect", "of": {"defect": "Al vacancy", "site": ["Al", "2a", 0.5041, 0.0722, 0.0025]}, "method": {"name": "r²SCAN+rVV10 supercell at one k-point, searched from several starting structures in PBEsol, corrected for its size, and set against HSE06's band edges", "program": "VASP 6.6.1, with our DFT code for the band edges and the permittivity, and pydefect 0.10.1 for the correction", "known_error": "This sort of defect wasn't checked systematically, but donors' levels deeper than 0.1 eV were 0.4 eV from measured ones on average, and anion vacancies' 0.6 eV, and localised holes were up to 0.8 eV too deep; formation energies were 0.5 eV off for Schottky and Frenkel pairs, nearly all in halides, and a like calculation of neutral oxygen vacancies was 0.8 eV off."}, "notes": ["Charges from +3 to −3 were calculated, in a supercell of 48 atoms whose images lie 10.1 Å apart. There, at one mean-value k-point, away from Γ, VASP relaxed 45 defect structures with PBEsol, and then, with r²SCAN+rVV10, the best at each charge that the defect held. A relaxation stops, often at its first step in the second functional, once it is predicted to gain under 4 meV more in the first or 8 meV in the second, and that gain is counted. One that runs out of steps may have up to 50 meV left. The size correction (after Kumagai and Oba) uses a static permittivity of 7.3 to 19.4 by axis. Of three sites it is on the one that is lowest at a charge of −3, by 0.16 and 0.32 eV in PBEsol. Its other charges were started only there, and on another site its levels may differ. Of the four sites that Al has, only three were calculated.", "The remaining notes are on the crystal's structure and ground state.", "The gap in r²SCAN+rVV10 is typically 20 to 30% too narrow, by our tests."], "caution": "Some of these results are doubtful; see the notes after them.", "structure": {"cell": {"a": 7.597, "b": 6.685, "c": 13.022, "beta": 106.45}, "sites": [["Al", "2a", 0, 0.0598, 0], ["Al", "2a", 0.2489, 0.4235, 0.5067], ["Al", "2a", 0.3708, 0.2467, 0.2404], ["Al", "2a", 0.5041, 0.0722, 0.0025], ["Sn", "2a", 0.8457, 0.3657, 0.1917], ["Se", "2a", 0.0914, 0.0582, 0.1922], ["Se", "2a", 0.2144, 0.2437, 0.9266], ["Se", "2a", 0.3669, 0.4165, 0.693], ["Se", "2a", 0.4807, 0.2654, 0.4364], ["Se", "2a", 0.6058, 0.053, 0.1946], ["Se", "2a", 0.7304, 0.2618, 0.9534], ["Se", "2a", 0.958, 0.2732, 0.4354]], "relaxed_in": "r²SCAN+rVV10", "starting_structure": "a guess, made by putting other elements into another crystal's structure, and relaxing or resizing it with learned potentials"}, "values": {"host_band_gap_eV": 3.21, "stable_charges": null, "transition_levels": [{"charges": "0/-1", "above_valence_band_eV": null, "below_conduction_band_eV": null}, {"charges": "-1/-2", "above_valence_band_eV": null, "below_conduction_band_eV": null}, {"charges": "-2/-3", "above_valence_band_eV": 1.94, "below_conduction_band_eV": 1.27, "kind": "hole localised at the defect"}], "formation_energy_with_fermi_level_at_valence_band_top_eV": {"+3": 1.53, "+2": 1.83, "0": null, "-1": 3.19, "-2": 4.47, "-3": 6.41}, "formation_energy_with_fermi_level_in_mid_gap_eV": 1.26, "growth_for_these_energies": {"favours_the_defect": "most", "chemical_potentials_from_elements_at_0_K_eV": {"Al": -2.06}, "in_equilibrium_with": ["solid Al₂Se₃ (structure by analogy)", "solid SnSe₂ from the Materials Project"]}, "opposite_growth": {"chemical_potentials_from_elements_at_0_K_eV": {"Al": -0.93}, "in_equilibrium_with": ["elemental Sn", "solid Al₂Se₃ (structure by analogy)"], "adds_to_formation_energy_eV": 1.13}, "unpaired_electrons": {"-1": 0, "-2": 1, "-3": 0}, "capture_of_a_carrier": {"charge_before": -2, "captures": "electron", "zero_phonon_line_eV": 1.27, "relaxation_energy_eV": 0.56, "mean_phonon_energy_meV": 24, "huang_rhys_factor": 23.5, "classical_barrier_to_nonradiative_capture_eV": 0.23, "emission_peak_if_radiative_eV": 0.72, "emission_width_at_300_K_eV": 0.41}}, "ground_state": {"method": "r²SCAN+rVV10", "program": "our DFT code", "energy_above_hull_meV_per_atom": 0, "magnetic_order": "none"}, "notes_on_the_results": {"notes": ["Aligned by the mean electrostatic potential, HSE06's valence-band top lies 0.26 eV below r²SCAN+rVV10's, and its conduction-band bottom 0.16 eV above r²SCAN+rVV10's, whose gap is 2.79 eV with the supercell's settings. These values leave out spin–orbit coupling, which narrows the ground state's gap by 0.07 eV. Unless it is said below, a deep level stays put while those edges move, so its depth changes by that edge's shift.", "The level (−1/−2) isn't settled, since if the localised hole comes out too deep, it comes out too near the valence band. The crossing (−1/−3) doesn't depend on that, and lies 1.61 eV above the valence-band top. At the level (−2/−3) the hole is localised on a pair of Se that were 3.94 Å apart. Its energy is taken from the orbital that it empties, in the distorted cell with that orbital filled, since r²SCAN would spread it out, and moves with the valence-band top from r²SCAN to HSE06.", "At a charge of −3, its 4 nearest Se (at first 2.36 to 2.43 Å away) move by up to 0.1 Å outwards and 0.1 Å inwards. At a charge of −1, one Se atom nearby moves 1.0 Å towards the site, and then has 1 Se at 2.44 Å and 1 Al at 2.48 Å. At a charge of +2, with one unpaired electron and 82% of the atoms' spin on four Se, one Se atom nearby moves 2.5 Å, into the empty site, and then has 3 Se at 2.44 to 2.58 Å. At a charge of +3, one Se atom nearby moves 2.3 Å, into the empty site, and then has 2 Se at 2.39 Å, and 5 atoms have between them formed 3 Se–Se bonds of 2.39 to 2.54 Å. At a charge of −2 the defect has the localised hole. It is shared by two Se, which close from 3.94 to 3.32 Å and hold 45% and 38% of its orbital.", "At a charge of −2 the defect can capture an electron from the conduction-band bottom, which frees 1.27 eV. The atoms then move, by 8.0 amu^½ Å in mass-weighted distance, and give 0.56 eV to phonons, so the emission peaks at 0.72 eV. Of that relaxation, 0.09 eV is the correction for the cell's size, mostly for the ions' polarisation beyond it. The motion and its forces are only those within the cell. By the forces that set off that motion, the phonons' mean energy is 24 meV, and so the Huang–Rhys factor is 23. That makes the band 0.27 eV wide at half its height in the cold, and 0.41 eV at 300 K. The two states' parabolas cross 0.23 eV up, which is the classical barrier to capture without light. Any error in HSE06's gap passes into these energies. Stiff modes rule the phonons' mean energy, so the Huang–Rhys factor is a lower bound. The electron is taken from its band's edge, though by this method it first traps itself in this crystal, by 0.16 eV, which would lower the zero-phonon line by as much. In our tests in GaN, this method's emission peaks were 0.15 to 0.9 eV too low.", "At a charge of +2 and +1 at least one starting structure didn't settle, or rearranged the whole cell, and is left out. At a charge of −1 or above, the vacancy's holes can bond the anions around it in many ways. So further starting structures brought those anions together, or moved one towards the empty site. The most promising new structures, if any, were also relaxed in r²SCAN+rVV10, and count where it finds them clearly lower. A still lower one isn't ruled out.", "These further numbers aren't settled. States at a charge of +1 and 0 aren't counted, since this method can't put a further, loosely held hole on the same footing as the trapped first one. If they are counted, then by r²SCAN+rVV10's own states, at +3, +2, +1, 0, −1, −2 and −3, without the trapped one, the metastable (+2/+1) lies 0.18 eV above the valence-band top, (+3/+1) lies 0.24 eV above the valence-band top, (+1/0) lies 0.56 eV above the valence-band top and (0/−1) lies 0.62 eV above the valence-band top.", "By this method a hole also traps itself in the perfect crystal, by perhaps 0.23 eV, so no more than the rest of its depth binds it to the defect. Whether a charge more positive than 0 is stable isn't known, since that turns on an energy that this method can't give.", "These numbers aren't settled, and are only for information. The charges that came out stable are +3, +2, −1, −2 and −3. With the Fermi level at the valence-band top, the formation energy came out at 3.03 eV or less at a charge of 0. A bound isn't a run's energy, but that of the next charge with a weakly bound carrier added. Counted from the valence-band top, the runs put the level (+3/+2) at 0.30 eV, the level (+2/−1) at 0.45 eV and the level (−1/−2) at 1.29 eV.", "With the Fermi level less than 1.07 eV below the conduction-band bottom its energy is below zero, so it would form until it had pushed the Fermi level back.", "The size correction reaches 2.0 eV, so the energy at a charge of −3 is less sure. At a charge of +2 it has in effect become Se on Al's site beside a vacancy of Se. No barrier to that change was calculated, so a plain vacancy may persist, with other levels. Only the nearest neighbours are listed, so longer bonds may be left out. HSE06 often makes so wide a gap too narrow, by a few tenths of an eV or, in the widest, by over 2 eV, so levels may lie further from one edge or both than is given, and one just inside the true gap may be missed. The edges' error also passes into the formation energies of charged states, and of those with a shallow or localised carrier."]}, "run_times": {"this_property": ["Our DFT code, r²SCAN single point (24 atoms, 18 k-points): 26 s on 4 vCPUs (AMD EPYC).", "Our DFT code, r²SCAN single point (24 atoms, 72 k-points): 26 s on 16 vCPUs (AMD EPYC).", "Our DFT code, r²SCAN single point with band energies, 5 runs (24 atoms): from 15 s (18 k-points, bands at 8 k-points) to 51 s (18 k-points, bands at 69 k-points) on 16 vCPUs (AMD EPYC), summing to 2.4 min.", "Our DFT code, HSE06 single point with band energies (24 atoms, 18 k-points, bands at 5 k-points): 4.8 min on 32 vCPUs (AMD EPYC).", "Our DFT code, r²SCAN DFPT Γ-point phonons, permittivity and Born charges with their ground state (24 atoms, 18 k-points, further k-points of its own for the field's response): 2.7 min on 16 vCPUs (AMD EPYC).", "Our DFT code, r²SCAN DFPT Γ-point phonons with their ground state (24 atoms, 60 k-points): 3.5 min on 16 vCPUs (AMD EPYC).", "pydefect, finite-size charge corrections, 60 runs: 2 to 5 s each on 4 vCPUs, summing to 2.3 min.", "Its runs, timed or not, include those on the perfect crystal, and any on an element, but not those behind its hull of competing phases."]}}